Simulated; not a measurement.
{"formula": "ScZr2Fe3", "space_group": "P4/mmm", "property": "Bader charges", "method": {"name": "r²SCAN, with Bader's analysis of the density", "program": "our DFT code", "known_error": "In our tests on over 100 crystals, our DFT code's and VASP's mean charges of an element differed by 0.01 e in the median, and by about 0.3 e at most, in perchlorates, where our DFT code's match a calculation with all the electrons."}, "notes": ["Sites are numbered by element in the order of the structure's list, and are given only where an element's atoms differ by 0.05 e or more.", "A Bader charge is not an oxidation state: in a salt it's usually smaller, and in an alloy it also counts how the atoms share the space.", "Our own script averages the atoms' charges, and gives any maximum of the density on a bond between two like atoms of a non-metal or metalloid to those atoms.", "Electrons between the atoms, as in an electride, count as an atom's unless the density has a maximum there.", "The remaining notes are on the crystal's structure and ground state.", "r²SCAN puts the magnetic metals Cr, Fe and Co too low in energy beside many of their compounds, so one that has been made can seem unstable, most of all where that element is among its competing phases.", "r²SCAN can give a metal moments that are too large, or that the real one lacks, and can choose the wrong order."], "values": {"mean_charges_e": {"Sc": 1.39, "Zr": 1.18, "Fe": -1.25}, "charges_of_unlike_sites_e": {"Fe1": -1.17, "Fe2": -1.29}, "mean_basin_volumes_Å3": {"Sc": 11.3, "Zr": 14.7, "Fe": 19.2}}, "structure": {"cell": {"a": 3.204, "c": 9.555}, "sites": [["Sc", "1a", 0, 0, 0], ["Zr", "2g", 0, 0, 0.3337], ["Fe", "1d", 0.5, 0.5, 0.5], ["Fe", "2h", 0.5, 0.5, 0.1733]], "relaxed_in": "r²SCAN", "starting_structure": "a guess, made by putting other elements into a known structure and scaling its cell"}, "ground_state": {"method": "r²SCAN", "program": "our DFT code", "energy_above_hull_meV_per_atom": 187, "magnetic_order": "antiferromagnetic"}, "run_times": {"this_property": ["Our DFT code, r²SCAN single point with Bader charges (12 atoms, 512 k-points, spin-polarised): 28 s on 16 vCPUs (AMD EPYC)."]}}